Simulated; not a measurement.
{"formula": "RaBe2As2", "space_group": "I4/mmm", "property": "refractive index and optical absorption", "method": {"name": "r²SCAN by independent particles, moved to HSE06's gap, without excitons, local fields, phonons or spin–orbit coupling", "program": "dft", "known_error": "In our tests on 54 crystals with direct gaps over 1.2 eV, it missed the refractive index measured below the gap by 3% on average, while Abbe numbers were about a quarter too high, and absorption near the edge was often only half the measured."}, "notes": ["The remaining notes are on the crystal's structure and ground state.", "Rough estimates, from structures that learned potentials relaxed, put some other structures of this formula higher, and DFT didn't calculate them.", "Nearly all the compounds of Ra from which the hull is built are copies of like elements' compounds, so a missing competing phase is likelier than usual.", "With spin–orbit coupling a gap in r²SCAN is usually too narrow, so it needn't be nearer the real one than the gap without."], "caution": "Some of these results are doubtful; see the notes after them.", "structure": {"cell": {"a": 3.916, "c": 13.485}, "sites": [["Ra", "2a", 0, 0, 0], ["Be", "4d", 0, 0.5, 0.25], ["As", "4e", 0, 0, 0.346]], "relaxed_in": "r²SCAN", "starting_structure": "a guess, made by putting other elements into another crystal's structure, with its cell estimated from like compounds, by learned potentials and a fit to DFT's volumes"}, "values": {"refractive_index_at_long_wavelengths": 3.11, "electronic_permittivity": 9.66, "refractive_index_at_589_nm": 3.32, "refractive_index_at_589_nm_by_polarisation": {"across c": 3.24, "along c": 3.47}, "birefringence_at_long_wavelengths": 0.133, "birefringence_at_589_nm": 0.228, "abbe_number": null, "onset_of_direct_absorption_at_1_per_μm_eV": 1.04, "onset_above_band_gap_eV": 0.18, "onset_of_direct_absorption_at_10_per_μm_eV": 2.67, "direct_absorption_at_589_nm_per_μm": 3.1, "efficiency_of_an_ideal_solar_cell_0.5_μm_thick_by_direct_absorption_percent": 23.5}, "ground_state": {"method": "r²SCAN", "program": "dft", "energy_above_hull_meV_per_atom": 0, "magnetic_order": "none"}, "notes_on_the_results": {"notes": ["Every transition is moved up by 0.24 eV, which makes the least direct gap 1.03 eV, as in HSE06. The band gap in HSE06 is 0.86 eV, and without phonons nothing is absorbed between the two.", "The transition across r²SCAN's least direct gap, at Γ, is allowed: its Kane energy 2|p|²/m is 2.90 eV, as a mean over polarisations (4.3 across c and 0.00 along c). That is summed over the 2 transitions within about 0.03 eV of the lowest.", "Some polarisation reaches 1 per μm at 1.03 eV, and at 1.63 eV all of them do, a spread of 0.60 eV. By axis, it is first reached at 1.03 eV across c and 1.63 eV along c.", "Up to 8 eV, the mean ε₂, smoothed by 0.1 eV, has peaks of 1.9 at 1.3 eV and 20 at 4.7 eV.", "Light of 589 nm lies above the direct gap, so the index there is the real part of a complex one, which we haven't tested and which can change fast with the wavelength. The mean index rises by 0.2864 from 656 to 486 nm, for an Abbe number of 8.1, which doesn't count, since the crystal absorbs at or near those wavelengths.", "Sunlight (AM1.5G) offers 52.1 mA/cm² above the band gap of 0.86 eV, of which a film 500 nm thick on a mirror, with no reflection at its front, absorbs 44.6 by direct transitions. With only the radiative loss of a perfect absorber with that gap, a film's efficiency would be 23.5%.", "Spin–orbit coupling, which is left out, narrows the least direct gap by 0.15 eV, and may move the onsets by as much. The absorption at 589 nm could then be much stronger.", "The onsets share the error of HSE06's gap. In our tests on 27 semiconductors to which it gave under 1 eV, HSE06 missed the measured gap by 0.2 eV on average.", "The remaining notes are on the crystal's structure and ground state.", "At its size, the gap in r²SCAN is typically 20 to 40% too narrow, by our tests, and can be under half the real one."]}, "run_times": {"this_property": ["HSE06 single point with band energies (5 atoms, 147 k-points, bands at 2 k-points): 26 s on 16 vCPUs (Intel Xeon).", "r²SCAN single point with independent-particle optics, 2 runs (5 atoms, 400 k-points): 10 s (1 k-point for the optics, 13 empty bands) and 3.3 min (26 empty bands, k·p interpolation between the k-points) on 4 vCPUs (Intel Xeon).", "Together these used 21 vCPU-minutes."]}}